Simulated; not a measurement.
{"formula": "PbZn2F6", "space_group": "P-31m", "property": "electric field gradients and quadrupole couplings", "method": {"name": "r²SCAN", "program": "dft", "known_error": "In our tests on 74 crystals, 83 quadrupole couplings of various elements lay typically 10% from the measured ones, and within 25% four times in five, though small ones can be far off."}, "notes": ["The gradients are for atoms at rest. Vzz is the tensor's principal value of largest size. A coupling is the size of eQVzz/h, for the isotope's tabulated quadrupole moment Q (Stone, IAEA, INDC(NDS)-0833, 2021).", "Spin–orbit coupling is left out, which can move the gradients at and beside Pb. In our tests it moved some heavy elements' by next to nothing, and Bi's in Bi₂Se₃ by over half.", "We haven't compared a gradient at Pb with measurement, so the known error doesn't cover it.", "The remaining notes are on the crystal's structure and ground state.", "Without spin–orbit coupling, the gap in r²SCAN of a halide of Tl or Pb is typically about 10% too narrow.", "With spin–orbit coupling a gap in r²SCAN is usually too narrow, so it needn't be nearer the real one than the gap without."], "structure": {"cell": {"a": 5.344, "c": 5.24}, "sites": [["Pb", "1a", 0, 0, 0], ["Zn", "2d", "1/3", "2/3", 0.5], ["F", "6k", 0.3683, 0, 0.2871]], "relaxed_in": "r²SCAN", "starting_structure": "a calculated one from the Alexandria database"}, "values": {"sites": {"Pb": {"Vzz_1e21_V_per_m2": -4.77, "asymmetry": 0.0}, "Zn": {"Vzz_1e21_V_per_m2": 0.79, "asymmetry": 0.0, "Vzz_axis": "along c", "isotope": "67Zn", "quadrupole_coupling_size_MHz": 2.32, "highest_NQR_line_MHz": 0.695}, "F": {"Vzz_1e21_V_per_m2": -6.2, "asymmetry": 0.04}}}, "ground_state": {"method": "r²SCAN", "program": "dft", "energy_above_hull_meV_per_atom": 10, "magnetic_order": "none"}, "run_times": {"this_property": ["r²SCAN single point with electric field gradients (9 atoms, 7×7×7 k-mesh): 17 s on 4 vCPUs (Intel Xeon)."]}}